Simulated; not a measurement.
{"property": "adsorption energy", "adsorbate": "AcOH", "adsorbate_name": "acetic acid", "adsorbate_formula": "C2H4O2", "surface": "Ir(111), with a quarter layer of O in fcc hollows (2×2)", "series": ["Adsorption of the carboxylic acids, RCOOH, on Ir(111), with a quarter layer of O in fcc hollows (2×2), changing the group R", "Adsorption of AcOH on metals with adsorbed O, changing the metal, with its usual cover of O"], "definition": "The energy of the slab with one adsorbate, less those of the relaxed clean slab and the free adsorbate, so that a negative one means binding. It has no zero-point, thermal or spin–orbit term.", "method": "Plane-wave PAW DFT, with a dipole correction and Gaussian smearing of 0.2 eV, extrapolated to none. r²SCAN+rVV10 relaxed the slabs at a cutoff of 570 eV with a shifted 2×2 mesh, and their energies are single points with a shifted 3×3 mesh. rev-vdW-DF2 and vdW-DF2 each relaxed the lowest structure and its references again, with no search of its own (so a looser form may be lower in it) and with the slab scaled to its own lattice, at 510 eV (570 for vdW-DF2). The free adsorbate is in a box, at Γ with 0.01 eV of smearing. The DFT code's cutoffs are the middle of a smooth edge, and its single points have its search for lower electronic states. The slab's runs have no spin.", "slab": "The slab was cut from the bulk crystal, with 4 atomic layers. The lowest 2 are held at the bulk's places. Its cell has 64 Ir and 4 O, and one adsorbate on one side, which is 0.98 per nm².", "search": "The learned potential PET-MAD with D3 and another learned potential proposed poses from 240 starts and 48 further moves. DFT took a few steps in 12 trials, and went on to relax 5. The search was for the whole molecule, and didn't look for its reactions, whose products may lie much lower. Starts were put in contact, so a barrier may lie between the gas and a structure here.", "known_errors": "This sort of face wasn't checked against measurements. On others r²SCAN+rVV10 mostly bound small adsorbates too strongly, with mean errors of 23% for atoms, radicals and CO on bare metals, 31% for other molecules there and 41% on bare conducting compounds. Against the RPA on its own structures, on Cu, Ru, Mo and TiN, r²SCAN+rVV10 bound molecules more strongly by 0.42 eV on average (44%, in 38 cases), and atoms and radicals by 0.45 eV (12%, in 17). rev-vdW-DF2 did so by 21% and 13%. In 70 random cases, two searches that were at least as thorough as this one differed by over 0.05 eV in five (by up to 1.2 eV, or about 50%), and in a sixth only one of them found a minimum with the molecule whole. So a lower structure is missed in a few per cent or more. In 25 cases, 1.3 to 2 times the area moved the energy by 0.02 eV on average (1%), and 0.19 at most. On ten metallic faces two more held layers moved CO's and O's energies by 0.06 eV on average (2%), and by 0.13 at most. ", "adsorption_energy_eV": {"r²SCAN+rVV10": -1.22, "rev-vdW-DF2": -1.01, "vdW-DF2": -0.75}, "agreement": "The 3 functionals agree on the sign. They span 0.47 eV, or 39% of r²SCAN+rVV10's value.", "lower_product_from_another_start": {"about": "So in r²SCAN+rVV10 the whole adsorbate is at best metastable. The barrier to this wasn't calculated and may be high, and other products may lie lower.", "binding": "It is split into C2H3O (bonded to the surface's Ir and O) and OH (bonded to the surface's Ir). Within the adsorbate 1 C–O bond opened. Within the slab 2 Ir–O bonds opened.", "energy_from_the_same_zero_eV": {"r²SCAN+rVV10": -1.47, "rev-vdW-DF2": -1.22, "vdW-DF2": -0.76}}, "log10_of_the_desorption_rate_per_s": {"about": "Only an estimate, which takes the binding energy for the barrier. Its prefactor of 1e16 per second is assumed, and could be off by two or three powers of ten. Each 0.1 eV of error in the energy is about another, and r²SCAN+rVV10 mostly binds too strongly, so the true rate is probably higher, and may lie outside the range. A reaction may come first.", "150 °C": {"r²SCAN+rVV10": 1, "range_over_the_functionals": [1, 7]}, "300 °C": {"r²SCAN+rVV10": 5, "range_over_the_functionals": [5, 9]}}, "in_r²SCAN+rVV10": {"geometry": {"about": "A bond here is a distance within 0.4 Å of the sum of two covalent radii, or 0.3 Å with H.", "binding": "1 of its O is bonded to 1 Ir of the surface. It donates 1 hydrogen bond.", "bonds_to_the_surface": {"adsorbate O (which had bonds to 1 C) to surface Ir": {"ang": [2.12], "bond_index_ICOBI": [0.27]}}, "hydrogen_bonds_ang": [{"adsorbate O–H···O": 1.58}], "height_of_its_lowest_O_over_the_outermost_O_ang": 0.89, "its_most_changed_bonds_free_and_adsorbed_ang": {"C–O": [[1.356, 1.299], [1.203, 1.239]], "O–H": [[0.968, 1.005]], "C–C": [[1.496, 1.491]]}, "largest_move_in_the_slab_but_for_H_ang": {"Ir": 0.07}, "shortest_distance_to_its_periodic_images_ang": 7.96}, "parts_of_the_energy_eV": {"straining_the_slab": 0.09, "straining_the_adsorbate": 0.22, "joining_the_two_in_those_shapes": -1.53}, "rVV10's_term_within_the_whole_eV": -0.34, "bader_charges_e": {"net_on_the_adsorbate's_atoms": 0.1, "at_its_closest_bonds_before_and_after": {"adsorbate O (which had bonds to 1 C)": [-1.23, -1.2], "surface Ir": [-0.06, 0.17]}}, "dipole_of_the_free_adsorbate_debye": 1.77, "work_function_clean_and_covered_eV": [5.76, 4.73], "d_band_centre_of_the_clean_site_from_the_fermi_level_eV": {"Ir": -2.27}, "structure": {"about": "In Å, from the slab's nearest atom, with z along the outward normal.", "cell_ang": [[10.844, 0.0, 0.0], [-5.422, 9.391, 0.0], [0.0, 0.0, 29.0]], "adsorbate": ["C -3.25 -1.51 3.20", "C -2.48 -1.25 1.94", "O -2.94 -1.68 0.87", "O -1.39 -0.56 2.10", "H -2.60 -1.45 4.07", "H -3.75 -2.47 3.13", "H -4.02 -0.74 3.27", "H -0.89 -0.37 1.25"], "nearest_atoms_of_the_slab": ["O 0.00 0.00 0.00", "Ir -2.69 -1.55 -1.23", "Ir -1.40 0.84 -1.26", "Ir 0.03 -1.63 -1.25", "O -5.40 0.00 -0.03", "O -2.71 -4.68 -0.03", "Ir -5.43 -1.63 -1.24", "Ir -4.12 -3.88 -1.25", "Ir -4.01 0.84 -1.24", "Ir -1.28 -3.89 -1.24", "Ir 1.42 0.82 -1.24"]}}, "as_the_other_functionals_relaxed_it": {"rev-vdW-DF2": {"lattice_longer_by_percent": 0.6, "bond_from_its_O_to_Ir_ang": 2.14}, "vdW-DF2": {"lattice_longer_by_percent": 4.0, "bond_from_its_O_to_Ir_ang": 2.28}}, "orbital_levels_from_the_vacuum_eV": {"about": "An empty level within 1.2 eV of the vacuum is left out.", "r²SCAN+rVV10": {"free_adsorbate": {"highest_filled": -6.82}}}, "runs_below": "They are those on the slab with its adsorbate, and any that ran out of memory. The references' had like inputs, and are left out with their warnings. The first steps were stopped after six on purpose, which the DFT code can call a failure.", "run_times": ["relaxations with a learned potential, and not DFT (76 atoms): 42 s on one shared H100.", "search for poses with the learned potential PET-MAD-S 1.6.0 and D3 (76 atoms): 764 s on 16 vCPUs (Intel Xeon).", "r²SCAN+rVV10 first steps from several poses in the DFT code, 4 runs (76 atoms): 485 to 1,381 s each on 8 vCPUs (AMD EPYC, Intel Xeon).", "r²SCAN+rVV10 relaxation, 5 runs (76 atoms): 113 to 2,063 s each on 8 vCPUs (AMD EPYC, Intel Xeon).", "r²SCAN+rVV10 single point, 3 runs (76 atoms): 373 to 1,360 s each on 8 vCPUs (AMD EPYC, Intel Xeon).", "rev-vdW-DF2 relaxation, 2 runs (76 atoms): 295 to 537 s each on 8 vCPUs (AMD EPYC).", "rev-vdW-DF2 single point, 2 runs (76 atoms): 139 to 195 s each on 8 vCPUs (AMD EPYC).", "vdW-DF2 relaxation, 2 runs (76 atoms): 244 to 2,035 s each on 8 vCPUs (AMD EPYC, Intel Xeon).", "vdW-DF2 single point, 2 runs (76 atoms): 70 to 214 s each on 16 vCPUs (AMD EPYC, Intel Xeon)."]}